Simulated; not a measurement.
{"formula": "CaPtIrO6", "space_group": "P-31c", "property": "magnetic ordering temperature, exchange couplings and magnons", "method": {"name": "r²SCAN fit to collinear orders' energies, with a classical Monte Carlo", "program": "The DFT code and UppASD 6.0.2", "known_error": "On insulators in our tests, it came within a quarter of the measured ordering temperature for 8 of 17, and was mostly too high."}, "notes": ["The couplings are from the energies of collinear orders, with the relaxed crystal held. 10 runs were made, in cells of up to 36 atoms. The k-meshes have 48 to 108 points.", "The magnons are from linear spin-wave theory without anisotropy.", "The Curie–Weiss temperature is much rougher than an ordering temperature, and can have the wrong sign where couplings compete.", "A coupling's neighbours are the number of such pairs that an atom of its first site has, on average.", "With the same couplings, quantum spins S would have mean-field and Curie–Weiss temperatures (S + 1)/S times as large as these classical ones.", "The values leave out spin–orbit coupling.", "The remaining notes are on the crystal's structure and ground state.", "The magnetic orders were compared without spin–orbit coupling, which is strong on Ir, and can change which is lowest.", "r²SCAN can choose the wrong magnetic order, or give one to a crystal that really has none."], "caution": "The crystal's structure or ground state is in some doubt; see the notes after the results.", "values": {"neel_temperature_K": 106, "mean_field_temperature_K": 138, "curie_weiss_temperature_K": 76, "model_keeps_the_order": true, "magnon_bandwidth_meV": 33, "fastest_magnon_speed_km_per_s": 6.2, "slowest_magnon_speed_km_per_s": 4.0, "mean_spins_with_what_they_induce_μB": {"Ir": 3.0}, "chief_couplings": [{"pair": "Ir–Ir", "distance_Å": 5.21, "neighbours": 6, "spins": "parallel", "J_meV": 4.62}, {"pair": "Ir–Ir", "distance_Å": 5.78, "neighbours": 6, "spins": "opposed", "J_meV": -0.6}, {"pair": "Ir–Ir", "distance_Å": 7.79, "neighbours": 6, "spins": "opposed", "J_meV": -0.72}]}, "structure": {"cell": {"a": 5.213, "c": 9.876}, "sites": [["Ca", "2b", 0, 0, 0], ["Pt", "2c", "1/3", "2/3", 0.25], ["Ir", "2d", "2/3", "1/3", 0.25], ["O", "12i", 0.0083, 0.3682, 0.6434]], "relaxed_in": "r²SCAN", "starting_structure": "a calculated one from the Alexandria database"}, "ground_state": {"method": "r²SCAN", "program": "dft", "energy_above_hull_meV_per_atom": 11, "magnetic_order": "antiferromagnetic"}, "notes_on_the_results": {"notes": ["They are fitted to E = −Σ J e·e over pairs of unit vectors, so a positive J favours parallel spins. There are 3 couplings, out to 7.8 Å, which take in those of longer bonds. The fit misses the energies by 0.07 meV per spin, where those energies span 24 meV per spin.", "All of one atom's couplings add up to: Ir +35.6 meV. In such a sum each counts as positive where it favours this order. In the model, parallel spins lie 7.9 meV per spin above this order, with the structure held.", "In the model this order is stable against every small turn, so no spiral, canting or other order lies lower.", "The remaining notes are on the crystal's structure and ground state.", "Without a U, the gap in r²SCAN of a compound with moments on an open d shell can be several times too narrow."]}, "run_times": {"this_property": ["r²SCAN single point, 2 runs (18 atoms, 108 k-points, spin-polarised): 19 to 35 s each on 4 vCPUs (AMD EPYC).", "r²SCAN single point, 8 runs (36 atoms, spin-polarised): from 15 s (48 k-points) to 49 s (54 k-points) on 16 vCPUs (AMD EPYC), summing to 3.5 min.", "UppASD, classical Heisenberg Monte Carlo temperature scan with the model's ground state and spin waves (2 spins and 18 couplings per cell, supercells of some thousands of spins): 23 s on 16 vCPUs (AMD EPYC).", "Together these used 65 vCPU-minutes."]}}